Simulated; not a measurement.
{"fragment": "HCOO", "formula": "CHO2", "covered_by": "tmm*, 3 in the cell, or 2.9 a nm²", "abbreviations": {"tmm": "trimethylenemethane, C4H6"}, "face": "Ru(0001)", "about": "Part of a network of reactions for the thermal atomic layer deposition of Ru on itself. The slab was cut from the crystal at rev-vdW-DF2's lattice (a = 2.711, c = 4.276 Å), and is 6.4 Å thick, with its lowest 50% of atoms held. In rev-vdW-DF2's tests of this slab with Cl, CO and an adatom, a finer k-mesh than the energies' moved an energy of adsorption by up to 0.01 eV (0.5%), a wider cell (where the site was the same) by 0.01 eV (0.6%), and more held layers by 0.07 eV (3.3%), where the percentages are of those energies' mean size.", "method": "Plane-wave PAW DFT in our DFT code. rev-vdW-DF2 made the structures and vibrations, from starts that learned potentials proposed, and r²SCAN+rVV10, optB88-vdW and RPBE are single points on those structures. optB88-vdW is close kin to rev-vdW-DF2, so their agreement shows little. RPBE has no dispersion, so it binds large fragments too weakly, to the slab and to each other. A star marks what is adsorbed. Energies are electronic, with no zero-point energy unless they say so. PET-MAD ran with D3 dispersion. The slab is Ru64, with its lowest 32 atoms held, in a cell of 1.02 nm² by 22.5 Å, with a dipole correction. Its k-mesh is 2×2 shifted for structures and 3×3 shifted for energies, which are extrapolated from a Gaussian smearing of 0.2 eV. Each energy had a search for lower electronic states. rev-vdW-DF2's also tested for a magnet, and the other methods have spin only where it found one. In a bond or a structure the slab's atoms are marked (s) and the layer's (l), and z is from the slab's highest atom under the layer alone. Atoms count as bonded within 1.22 times the sum of their covalent radii plus 0.1 Å, and hollows of different stacking aren't told apart. Wavenumbers are with the slab held still, so by the reduced mass the stretch of a bond to one of its atoms is too low, by up to about half where that atom is much the lighter. The layer is held still too, so the stretch of a heavy atom's bond to one of its light atoms can be several times too low. The layer's copies are spectators, and whatever the equation names is added to them. Every structure has that same count, which stay whole on the slab but are arranged anew, and its energy is taken against the layer alone, as its own search arranged it, which needn't be the lowest way. What is added can squeeze the spectators into the rest of a small cell, which can cost more than on a wide face at this coverage. Only a metal atom that is added, bare or in a complex, may bond to spectators, and not if one of its ligands is their like. Any other bond to one counts as another species, and so as another step. Whether such a layer would form, or last at a process's temperature, isn't tested here.", "the_layer_alone_in_rev-vdW-DF2": {"copies_by_their_bonds": {"C to 1 Ru (×3)": 2, "C to 1 Ru (×4)": 1}}, "known_errors": ["Against 9 binding energies of H, O and small molecules on Ru, Rh and Ir, derived from measurements, the mean absolute error was 0.33 eV (29% of the mean size) in rev-vdW-DF2, 0.49 (43%) in r²SCAN+rVV10, 0.33 (29%) in optB88-vdW and 0.29 (25%) in RPBE. In rev-vdW-DF2, all of them were too strong. RPBE's error is mostly that of NH₃ and two alkanes, which it binds too weakly or not at all. In rev-vdW-DF2, 7 differences between them of over 0.2 eV (0.61 on average) were 25% off, and 100% had the right sign. So rev-vdW-DF2 missed our pass mark (0.2 eV and 25%, with differences under 50% off and 85% right in sign). Trends between faces are barely tested. No measured case had a halogen, a precursor or a large ligand, or was on Mo or a compound.", "That check is of clean faces. Among spectators only two values were checked, water's binding among O on Ru and CO's barrier to burning among O on Rh (with 0.44 of a layer, against the measured 0.5), and the mean absolute error was 0.18 eV (20% of the mean size) in rev-vdW-DF2, 0.33 (37%) in r²SCAN+rVV10, 0.18 (21%) in optB88-vdW and 0.27 (30%) in RPBE. These are too few for a pass.", "A lower arrangement may exist. A fragment that is no step's reactant has seldom had such a start.", "Of 161 random states and tops on covered faces, a search twice as long from another seed found one lower by over 0.1 eV for 29 (18%), by 1.12 eV at most, and only a higher one for 25. It found one for 1 of the 2 that had none.", "In 14 random cases with no spin in the narrower cells, VASP's r²SCAN+rVV10 gave the saddles' heights over their two ends within 0.008 eV of this program's on average (1.0% of their mean size), and 0.04 eV at worst."], "search": "The learned potential PET-MAD relaxed 72 starts, and then 32 changes to the lowest. Some were set aside, as it bonded to a spectator (4 starts). Another learned potential relaxed the lowest again. DFT relaxed 4 of the proposed structures.", "reaction": "2 H2O(g) + CH4(g) → HCOO* + 3.5 H2(g)", "its_energy_eV": {"covered": {"rev-vdW-DF2": 0.93, "r²SCAN+rVV10": 0.93, "optB88-vdW": 0.82, "RPBE": 2.41, "range": "1.59 eV, 125% of their mean size (0.11 eV without RPBE)", "signs": "agree"}, "clean": {"rev-vdW-DF2": 0.67, "r²SCAN+rVV10": 0.73, "optB88-vdW": 0.54, "RPBE": 1.57}}, "rise_from_the_clean_face_eV": {"rev-vdW-DF2": 0.26, "r²SCAN+rVV10": 0.2, "optB88-vdW": 0.29, "RPBE": 0.84, "range": "0.64 eV, 161% of their mean size (0.09 eV without RPBE)", "signs": "agree"}, "in_rev-vdW-DF2": {"bonded": "O to 1 Ru (×2)", "bonded_on_the_clean_face": "O to 1 Ru (×2)", "bonds_to_the_slab_Å": {"O1–Ru(s)": [2.14], "O4–Ru(s)": [2.13]}, "own_bonds_Å": {"O1–C2": 1.26, "C2–H3": 1.11, "C2–O4": 1.26}, "bader_charge_e": -0.65, "bader_charges_e": {"O1": -1.13, "C2": 1.55, "H3": 0.06, "O4": -1.13}, "work_function_eV": {"the_layer_alone": 4.04, "with_it": 4.0}, "wavenumbers_cm-1": "180 185 217 288 331 362 751 946 1301 1326 1514 2926", "to_the_nearest_spectators_Å": ["O1–H(l) 2.06", "C2–H(l) 2.14", "C2–H(l) 2.34"], "structure_Å": "O1 0.00 0.00 2.09; C2 0.53 -1.00 2.65; H3 0.43 -1.06 3.76; O4 1.15 -1.94 2.09; Ru(s) 0.11 0.29 -0.03; Ru(s) 1.45 -2.04 -0.02; H(l) -0.90 1.80 2.51; H(l) 2.25 0.27 2.61; H(l) -1.68 -1.76 2.52"}, "run_times": ["a search for a fragment's layers with the learned potential PET-MAD (124 atoms): 1,843 s on 16 vCPUs (AMD EPYC).", "anneals by molecular dynamics, and relaxations with a learned potential, and not DFT (94 atoms): 102 s on one shared H100.", "relaxations with a learned potential, and not DFT, 2 runs (94 to 98 atoms): 1 to 2 s each on one shared H100.", "rev-vdW-DF2 relaxation of a slab in our DFT code, 8 runs (94 to 98 atoms): 72 to 190 s each on 16 vCPUs (AMD EPYC, Intel Xeon).", "rev-vdW-DF2 single point on a slab in our DFT code, with a search for lower electronic states, 4 runs (94 to 98 atoms): 39 to 690 s each on 16 vCPUs (AMD EPYC, Intel Xeon).", "a search for a fragment's poses with the learned potential PET-MAD (68 atoms): 210 s on 16 vCPUs (AMD EPYC).", "a search for a fragment's poses among spectators with the learned potential PET-MAD (98 atoms): 511 s on 16 vCPUs (Intel Xeon).", "r²SCAN+rVV10 single point on a slab in our DFT code, with a search for lower electronic states, 2 runs (94 to 98 atoms): 365 to 462 s each on 16 vCPUs (Intel Xeon).", "optB88-vdW single point on a slab in our DFT code, with a search for lower electronic states, 2 runs (94 to 98 atoms): 65 to 66 s each on 16 vCPUs (AMD EPYC, Intel Xeon).", "RPBE single point on a slab in our DFT code, with a search for lower electronic states, 2 runs (94 to 98 atoms): 52 to 87 s each on 16 vCPUs (Intel Xeon).", "rev-vdW-DF2 force constants of an adsorbate by finite differences in our DFT code (98 atoms): 944 s on 16 vCPUs (Intel Xeon)."]}